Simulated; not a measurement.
{"title": "GeH₄(g) → GeH₃* + H*, at an adatom and the nearest rest atom (bare In and bare N) on InN(000-1)-2×2 with In adatoms", "sort": "dissociative adsorption", "process": "epitaxy on InN from the vapour, or its doping, pretreatment or contamination", "equation": "GeH₄(g) → GeH₃* + H*", "surface": "InN(000-1)-2×2 with In adatoms: the face that ends in N, with one adatom over a hollow and one rest atom in each 2×2 unit. It is clean. The site is an adatom and the nearest rest atom (In and N), which are bare. In the equation, * marks a group on the surface.", "molecules": ["germane"], "series": [{"series": "dissociative adsorption, as the crystal changes (reaction: GeH₄(g) → GeH₃* + H*; face: (000-1)-2×2 with metal adatoms; cover of the other sites: none; site: an adatom and the nearest rest atom)", "what_changes": "the crystal", "here": "InN, at an adatom and the nearest rest atom (bare In and bare N)"}, {"series": "dissociative adsorption, as the reaction changes (crystal: InN; face: (000-1)-2×2 with metal adatoms; cover of the other sites: none; at an adatom and the nearest rest atom (bare In and bare N))", "what_changes": "the reaction", "here": "GeH₄(g) → GeH₃* + H*"}, {"series": "dissociative adsorption, as the face changes (reaction: GeH₄(g) → GeH₃* + H*; crystal: InN; cover of the other sites: none)", "what_changes": "the face", "here": "(000-1)-2×2 with metal adatoms, at an adatom and the nearest rest atom (bare In and bare N)"}], "method": {"slab": "The slab has 8 atomic layers, and was built at the bulk's r²SCAN+rVV10 lattice constants. Its lowest two layers are held, as is the underside's ending of H on three dangling bonds in four and NH₃ on the fourth. The top's reconstruction and cover were chosen, and weren't tested against others. For this record DFT relaxed all but the 45 held atoms of the slab's 120 (In₅₁N₅₁H₁₈), in a periodic cell of 12.25 by 12.25 Å at 120° (1.30 nm²) that is 30 Å high.", "dft": "Plane-wave PAW DFT in our DFT code, with a cutoff of 510 eV (around which the plane waves fade out), a 2×2 mesh of k-points shifted from Γ by 0.5 and 0.5 of a step, Gaussian smearing of 0.02 eV and a dipole correction. Each gas is one molecule in a box, at the same cutoff. Structures were converged on r²SCAN+rVV10's own forces, to 0.03 eV/Å unless a doubt says otherwise, by our optimiser, in which a learned potential only chooses the next point. Each energy is then a single point with a search for lower electronic states, magnetic ones included. The values in HSE06-D3(BJ), rev-vdW-DF2 and RPBE are such single points on r²SCAN+rVV10's structures, and not those methods' own minima or saddles. RPBE has no dispersion term, so can put a state that dispersion binds, as it does a large adsorbed molecule, far too high.", "search": "Paths were searched with the potential PET-MAD (PET-MAD-S 1.6, learned from r²SCAN without spin), with D3(BJ) added. From 2 choices of reacting atoms it relaxed 97 poses with the bonds half made, tried to climb from 5 of them to saddles, and drove the bonds from 10 other starts, and found 13 paths, repeats included. The choices were of these sorts: GeH₃ goes to the In adatom and H to the N rest atom; GeH₃ goes to the N rest atom and H to the In adatom. One of the lowest paths was then tried in DFT. A lower path, or another reaction altogether, may exist. Any barrier between the gas and the path's start wasn't searched for in DFT.", "zero_point_terms": "They are harmonic, from the vibrations of 13 atoms at and around the reacting bonds, with all the others held. Each is for r²SCAN+rVV10's own states, and needn't suit a method whose value is between others."}, "known_errors": ["This sort of step missed our check against measurements. Against 3 measured activation energies of hydrides' and HCl's sticking on Si(001) and Ge(001), with zero-point terms added and the lowest of our mechanisms for each, r²SCAN+rVV10 was off by 0.33 eV on average (98% of their mean size), and too low in each. On the same structures the error was 0.26 eV (77%) in HSE06-D3(BJ), 0.21 eV (62%) in rev-vdW-DF2, 0.19 eV (57%) in RPBE. An apparent activation energy of sticking is only a rough measure of the saddle's energy from the gas.", "In 94 random steps of this kind, a second search with two to four times the tries found a path more than 0.1 eV lower, or one with no barrier, in 6, where barriers averaged 1.0 eV. Six slower ones hadn't ended, and neither search can find a mechanism that wasn't among its routes.", "On our structures, mostly of non-metals, VASP's single points repeated 133 of r²SCAN+rVV10's barriers to 0.008 eV on average (1% of their mean size), and 159 reaction energies to 0.012 eV (1%). A finer k-mesh moved such values by under 0.01 eV on average (under 1%), and by 0.17 eV at most.", "Energies are electronic ones, extrapolated to no smearing, with no zero-point, thermal or entropy terms and no spin–orbit coupling. They hold for this slab and coverage, and the slab's size wasn't varied for this case."], "reacting_bonds": {"site_and_mechanism": "GeH₃ goes to the In adatom and H to the N rest atom", "bonds_to_form": ["Ge121–In119", "H122–N3"], "bonds_to_break": ["Ge121–H122"]}, "outcome": "No barrier was found along this path. DFT followed it downhill to the reacted state. It starts 0.14 eV below the reactants apart, with the gas's nearest atom 3.3 Å from one of the surface's. That took a rough scan of the bonds' lengths out of a shallow minimum, which rose by no more than 0.01 eV. The gas can also stay whole, as the adsorbed complex, and the barrier from that is unknown.", "values": [{"quantity": "barrier from the path's start to its end", "definition": "No saddle was found, in r²SCAN+rVV10. The other methods didn't test that.", "eV": {"r²SCAN+rVV10": 0.0}}, {"quantity": "adsorption energy", "definition": "The energy of the adsorbed complex less that of the reactants apart. It's negative where the gas binds, before it reacts. Only places near the reacting sites were searched.", "eV": {"r²SCAN+rVV10": -0.39, "HSE06-D3(BJ)": -0.54, "rev-vdW-DF2": -0.28, "RPBE": 0.13}, "agreement": "The slab's 3 methods with dispersion agree on the sign, and span 0.26 eV, or 67% of r²SCAN+rVV10's value. RPBE, without dispersion, has the opposite sign to r²SCAN+rVV10.", "zero_point_term_to_add_eV": {"r²SCAN+rVV10": 0.01}}, {"quantity": "reaction energy", "definition": "The energy of the path's end less that of the reactants apart. It's negative where the step releases energy. The product is the minimum in which this path ends, and may not be the lowest.", "eV": {"r²SCAN+rVV10": -3.21, "HSE06-D3(BJ)": -3.56, "rev-vdW-DF2": -2.93, "RPBE": -2.76}, "agreement": "The slab's 3 methods with dispersion agree on the sign, and span 0.63 eV, or 20% of r²SCAN+rVV10's value. RPBE, without dispersion, has the same sign as r²SCAN+rVV10.", "zero_point_term_to_add_eV": {"r²SCAN+rVV10": 0.13}}], "states": {"about": "All of these are r²SCAN+rVV10's, unless a key names another method. An atom's number is its place in the cell, and a bonded neighbour is any atom within about 1.3 times the sum of the covalent radii, which at a saddle can be a mere contact. Energies count from the surface before the step, with any arriving gas far away. Stiff vibrations are the harmonic ones above 1300 cm⁻¹, of the atoms around the reacting bonds alone. A slab's gap and edges are those of the whole thin slab at its k-points, surface states and underside included, so they aren't the material's own. Those points omit Γ, so they can overstate even the slab's gap, and serve only to compare states. Where a molecule has no bound empty level, its LUMO is a state of its box. The dipole is the whole cell's, and is positive where its positive end is on top.", "in_order": [{"state": "the surface before the step", "is": "a minimum", "bonded_neighbours_Å": {"N3": "In15 2.07, In17 2.07, In13 2.07", "In119": "N10 2.21, N6 2.21, N7 2.21"}, "bader_charges_e": {"N3": -1.46, "In119": 1.24}, "gap_eV": {"r²SCAN+rVV10": 0.55, "HSE06-D3(BJ)": 0.95}, "band_edges_from_the_vacuum_eV": {"r²SCAN+rVV10": {"highest_filled": -4.68, "lowest_empty": -4.13}, "HSE06-D3(BJ)": {"highest_filled": -4.74, "lowest_empty": -3.79}}, "dipole_e_Å": -0.01}, {"state": "the arriving gas", "is": "a molecule of GeH₄", "lengths_Å": {"Ge121–H122": 1.52}, "stiff_vibrations_per_cm": [2165, 2175, 2176, 2176], "bonded_neighbours_Å": {"Ge121": "H122 1.52, H125 1.52, H124 1.52, H123 1.52", "H122": "Ge121 1.52"}, "bader_charges_e": {"Ge121": 1.32, "H122": -0.33}, "homo_lumo_gap_eV": {"r²SCAN+rVV10": 8.5, "HSE06-D3(BJ)": 8.66}}, {"state": "the adsorbed complex", "is": "a minimum off the path, the lowest that was found with the gas whole, which may lie at another site", "energy_eV": -0.39, "lengths_Å": {"Ge121–H122": 1.54, "H125–In119": 2.16, "Ge121–In119": 3.31}, "stiff_vibrations_per_cm": [1760, 1906, 2123, 2160], "bonded_neighbours_Å": {"In119": "H125 2.16, N10 2.20, N6 2.20, N7 2.21", "Ge121": "H123 1.52, H124 1.53, H122 1.54, H125 1.59", "H122": "Ge121 1.54", "H125": "Ge121 1.59, In119 2.16"}, "bader_charges_e": {"In119": 1.36, "Ge121": 1.24, "H122": -0.18, "H125": -0.4, "sum over the atoms from the gas": 0.03}, "gap_eV": {"r²SCAN+rVV10": 0.56, "HSE06-D3(BJ)": 0.96}, "dipole_e_Å": 0.12, "other_bonds_since_the_reactants": "In119–H125 formed"}, {"state": "the path's start", "is": "no minimum, but the point from which DFT's free relaxation began, as the potential's search placed it", "energy_eV": -0.14, "lengths_Å": {"Ge121–In119": 4.27, "H122–N3": 3.26, "Ge121–H122": 1.52}}, {"state": "the path's end", "is": "a minimum", "energy_eV": -3.21, "lengths_Å": {"Ge121–In119": 2.58, "H122–N3": 1.02, "Ge121–H122": 5.19}, "stiff_vibrations_per_cm": [2113, 2128, 2134, 3452], "bonded_neighbours_Å": {"N3": "H122 1.02, In13 2.13, In15 2.13, In17 2.16", "In119": "N10 2.27, N6 2.31, N7 2.31, Ge121 2.58", "Ge121": "H124 1.53, H123 1.53, H125 1.53, In119 2.58", "H122": "N3 1.02"}, "bader_charges_e": {"N3": -1.42, "In119": 1.18, "Ge121": 0.85, "H122": 0.35, "sum over the atoms from the gas": 0.23}, "gap_eV": {"r²SCAN+rVV10": 0.49, "HSE06-D3(BJ)": 0.96}, "dipole_e_Å": -0.18}]}, "structures": {"about": "Positions in Å of the reacting groups and the atoms that hold them, with the vacuum along +z. The slab is periodic in its plane, so two bonded atoms may be printed a cell apart. The minima and saddles are r²SCAN+rVV10's.", "the path's start": "N3 1.02 1.77 17.70; N6 4.00 3.66 17.77; N7 1.17 5.30 17.77; N10 4.00 6.94 17.77; In13 1.97 0.10 16.91; In15 -0.90 1.76 16.92; In17 1.97 3.42 16.91; In119 3.06 5.30 18.92; Ge121 1.57 2.91 22.13; H122 1.10 2.11 20.93; H123 1.15 2.24 23.43; H124 3.09 3.02 22.11; H125 0.98 4.32 22.09", "the path's end": "N3 1.03 1.78 17.56; N6 3.99 3.68 17.82; N7 1.19 5.30 17.81; N10 4.00 6.92 17.79; In13 2.02 0.03 16.87; In15 -0.99 1.77 16.87; In17 2.05 3.56 16.89; In119 3.08 5.34 19.14; Ge121 3.06 5.38 21.72; H122 1.02 1.78 18.58; H123 4.27 4.66 22.30; H124 3.08 6.82 22.23; H125 1.80 4.71 22.27"}, "run_times": ["relaxations with the learned potential PET-MAD and D3(BJ) (120 atoms): 22 s on 8 vCPUs (Intel Xeon).", "search for the step's paths with the learned potential PET-MAD and D3(BJ) (125 atoms): 1,104 s on 16 vCPUs (AMD EPYC).", "r²SCAN+rVV10 relaxation in our DFT code, with the learned potential PET-MAD choosing the steps, 2 runs (120 to 125 atoms): 59 to 337 s each on 16 vCPUs (AMD EPYC, Intel Xeon).", "r²SCAN+rVV10 single point in our DFT code, with a search for lower electronic states, 4 runs (120 to 125 atoms): 212 to 498 s each on 16 vCPUs (AMD EPYC, AMD EPYC 9755).", "r²SCAN+rVV10 relaxation of a molecule in our DFT code, with the learned potential PET-MAD choosing the steps (5 atoms): 18 s on 8 vCPUs (AMD EPYC).", "r²SCAN+rVV10 single point of a molecule in our DFT code, with a search for lower electronic states (5 atoms): 19 s on 8 vCPUs (AMD EPYC).", "r²SCAN+rVV10 search for saddles and their ends in our DFT code, with the learned potential PET-MAD choosing the steps (125 atoms): 941 s on 16 vCPUs (AMD EPYC).", "rev-vdW-DF2 single point of a molecule in our DFT code, with a search for lower electronic states (5 atoms): 11 s on 8 vCPUs (AMD EPYC).", "RPBE single point of a molecule in our DFT code, with a search for lower electronic states (5 atoms): 6 s on 8 vCPUs (AMD EPYC).", "HSE06-D3(BJ) single point of a molecule in our DFT code, with a search for lower electronic states (5 atoms): 16 s on 8 vCPUs (AMD EPYC).", "rev-vdW-DF2 single point in our DFT code, with a search for lower electronic states (120 atoms): 147 s on 16 vCPUs (AMD EPYC).", "RPBE single point in our DFT code, with a search for lower electronic states (120 atoms): 125 s on 16 vCPUs (AMD EPYC).", "HSE06-D3(BJ) single point in our DFT code, with a search for lower electronic states (120 atoms): 27 s on one H200.", "rev-vdW-DF2 single points on 2 structures in our DFT code, with a search for lower electronic states (125 atoms): 687 s on 16 vCPUs (Intel Xeon).", "RPBE single points on 2 structures in our DFT code, with a search for lower electronic states (125 atoms): 850 s on 16 vCPUs (Intel Xeon Platinum 8488C).", "HSE06-D3(BJ) single points on 2 structures in our DFT code, with a search for lower electronic states (125 atoms): 1,861 s on 16 vCPUs (AMD EPYC).", "r²SCAN+rVV10 force constants by finite differences in our DFT code, 3 runs (120 to 125 atoms): 658 to 2,817 s each on 16 vCPUs (AMD EPYC, Intel Xeon).", "r²SCAN+rVV10 force constants by finite differences in our DFT code (5 atoms): 53 s on 8 vCPUs (AMD EPYC)."]}